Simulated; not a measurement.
{"series": "Selective deposition: a molecule's loss from a layer of HexSH [hexanethiol] on each surface, by heat", "what_changes": "the surface", "about": "These values are gathered from the members' own records, and the series may have further members that aren't given here. A pair of members is compared in the methods that have both. The methods disagree on it if two put it in opposite orders, each by more than any stated margin, and it's otherwise too close to tell if one is within that margin. Signs are counted likewise. A percentage is null where the mean size is within the margin. Agreement between methods doesn't show that they're right.", "quantities": [{"quantity": "the energy of the fastest reaction's top, from the reactants, in eV", "methods_and_checks": ["Each member is the first loss from one small, full layer, of a molecule from its better-held half (or of the nearest pairs, for a disulfide). A molecule's going back as it came is left out of the losses by heat. Which sorts were searched depends on what lies near those molecules, such as a proton of the face's, so a difference between members may be their packings' doing. A lower path, or another reaction altogether, may exist. Plane-wave PAW DFT on slabs in the DFT code. Learned potentials proposed the structures, r²SCAN+rVV10 converged them, and any other method is a single point on those. Energies have no zero-point terms. The fastest of the searched reactions is taken for each member, by transition-state theory at 250 °C and 10 Pa, so its sort can change along the series. No rate can exceed the gas's collisions with a site. A star marks what is bound to the surface, and an amorphous face is one small patch, whose sites may not be typical. A product can fall back until its by-product leaves, or until a further step uses it up, which is assumed to take a second. An H atom that splits off an arriving molecule on a metal is assumed not to return. This method's transition states missed our check against measurements: r²SCAN+rVV10 put 18 of 19, mostly of small molecules on silicon and metals, lower against the gas than experiments do, and was off by 0.38 eV on average (76% of their mean size, or 3.7 decades in a rate at 250 °C), and rev-vdW-DF2 by 0.30 eV (59%). A second check judged r²SCAN+rVV10's mean errors by pass marks that we fixed beforehand. Its measurements are mostly of small molecules, and its desorptions mostly of weakly bound ones, near 200 K. The 55 free-energy barriers to desorption from metals were 22% off, mostly too high, which passes, but is no better than guessing one value for all (rev-vdW-DF2 was 30% off, mostly too low, and misses). Without Au and Ag r²SCAN+rVV10's error is 32%, which would miss. The 31 on bare oxides and graphite were 18% off, which passes (rev-vdW-DF2 was 29% off, and misses). The 20 prefactors of desorption were 1.5 decades off, mostly too high, which only just passes, but is no better than guessing one value for all. The 16 free-energy barriers to a first reaction on metals were 26% off, mostly too low, which misses (rev-vdW-DF2 was 26% off, mostly too low, and misses). The 14 free-energy barriers to a layer's decomposition on metals were 51% off, mostly too high, which misses, and is no better than guessing one value for all (rev-vdW-DF2 was 50% off, and misses). The worst was four times too high, in a perfect layer that left its fragments no free site, and 3 more layers gave no value. The 10 chances that a precursor reacts at a collision were 4.2 decades off, too high in 8, which misses, and is no better than guessing one value for all (rev-vdW-DF2 was 4.0 decades off, too high in 8, and misses). About half of those references are our estimates from the dose that saturates a face, whereas the calculation is for its best site. The 12 chances that H₂ or CH₄ reacts at a collision with a metal were 1.6 decades off, too high in 12, which passes (rev-vdW-DF2 was 1.0 decades off, too high in 10, and passes). The 43 full layers' densities were 27% off, which misses. On metals the outcome was right for 42 of 43 molecules that react on heating, and 18 of 27 that leave whole, which misses. Another 5 of its slowest cases hadn't ended. No rate was checked for a precursor of Mo, Ru or Hf, on a native oxide, or for any precursor on a layer. These are calculated steps on ideal slabs, and no forecast of whether or where a film grows, even where the methods agree. A rule that we built on such steps called 22 of 50 published cases of selective deposition rightly (44%), where always saying “no selectivity” gets 25."], "members": [{"member": "amorphous Al₂O₃ with 7.2 OH per nm²", "note": "C₆H₁₃S* + H* → HexSH. In r²SCAN+rVV10 its products lie 0.69 eV above that top, which can matter more to its rate.", "r²SCAN+rVV10": 1.05, "rev-vdW-DF2": 1.06, "optB88-vdW": 1.11, "HSE06-D3(BJ)": 1.05, "ωB97M-V": 1.15}, {"member": "amorphous HfO₂ with 6.7 OH per nm²", "note": "C₆H₁₃S* + H* → HexSH. In r²SCAN+rVV10 its products lie 0.92 eV above that top, which can matter more to its rate. The layer is crowded, in that its weakest molecule gains 0.8 eV less than a lone one in r²SCAN+rVV10. Any one molecule's loss can relieve that, so a fast loss may only thin the layer.", "r²SCAN+rVV10": 0.42, "rev-vdW-DF2": 0.36, "optB88-vdW": 0.37, "HSE06-D3(BJ)": 0.5, "ωB97M-V": 0.57}, {"member": "bare Cu(111)", "note": "C₆H₁₃S* → C₆H₁₃* + S*. Its cell is the wider one. In C₆H₁₃S* → C₆H₁₃* + S* nothing was followed to the gas. Its products lie where the path ended, which may be far above their lowest places. So the molecule may decompose nearly as fast as it crosses that top.", "r²SCAN+rVV10": 1.56, "rev-vdW-DF2": 1.43, "optB88-vdW": 1.4}, {"member": "bare Mo(110)", "note": "C₆H₁₃S* → C₆H₁₃* + S*. Its cell is the wider one. The layer is crowded, in that its weakest molecule gains 0.6 eV less than a lone one in r²SCAN+rVV10. Any one molecule's loss can relieve that, so a fast loss may only thin the layer. In C₆H₁₃S* → C₆H₁₃* + S* nothing was followed to the gas. Its products lie where the path ended, which may be far above their lowest places. So the molecule may decompose nearly as fast as it crosses that top.", "r²SCAN+rVV10": 0.72, "rev-vdW-DF2": 0.68, "optB88-vdW": 0.67}, {"member": "bare Ru(0001)", "note": "C₆H₁₃S* → C₆H₁₃* + S*. Its cell is the wider one. The layer is crowded, in that its weakest molecule gains 0.8 eV less than a lone one in r²SCAN+rVV10. Any one molecule's loss can relieve that, so a fast loss may only thin the layer. In C₆H₁₃S* → C₆H₁₃* + S* nothing was followed to the gas. Its products were reached by no joined path, and may still lie far above their lowest places. So the molecule may decompose nearly as fast as it crosses that top.", "r²SCAN+rVV10": 0.78, "rev-vdW-DF2": 0.67, "optB88-vdW": 0.65}, {"member": "bare TiN(100)", "note": "2 C₆H₁₃S* → C₁₂H₂₆S* + S*. A stretch of its way has no located saddle, and a higher one may lie there. Bonds other than its own changed too, and the energies include that. Its cell is the wider one. In 2 C₆H₁₃S* → C₁₂H₂₆S* + S* nothing was followed to the gas. Its products lie where the path ended, which may be far above their lowest places. So the molecule may decompose nearly as fast as it crosses that top.", "r²SCAN+rVV10": 2.11, "rev-vdW-DF2": 2.01, "optB88-vdW": 1.93}]}, {"quantity": "the fastest reaction's effective free-energy barrier G at 250 °C, in eV, such that its rate for a site is (kT/h) exp(−G/kT)", "methods_and_checks": ["Each member is the first loss from one small, full layer, of a molecule from its better-held half (or of the nearest pairs, for a disulfide). A molecule's going back as it came is left out of the losses by heat. Which sorts were searched depends on what lies near those molecules, such as a proton of the face's, so a difference between members may be their packings' doing. A lower path, or another reaction altogether, may exist. Plane-wave PAW DFT on slabs in the DFT code. Learned potentials proposed the structures, r²SCAN+rVV10 converged them, and any other method is a single point on those. Energies have no zero-point terms. The fastest of the searched reactions is taken for each member, by transition-state theory at 250 °C and 10 Pa, so its sort can change along the series. No rate can exceed the gas's collisions with a site. A star marks what is bound to the surface, and an amorphous face is one small patch, whose sites may not be typical. A product can fall back until its by-product leaves, or until a further step uses it up, which is assumed to take a second. An H atom that splits off an arriving molecule on a metal is assumed not to return. This method's transition states missed our check against measurements: r²SCAN+rVV10 put 18 of 19, mostly of small molecules on silicon and metals, lower against the gas than experiments do, and was off by 0.38 eV on average (76% of their mean size, or 3.7 decades in a rate at 250 °C), and rev-vdW-DF2 by 0.30 eV (59%). A second check judged r²SCAN+rVV10's mean errors by pass marks that we fixed beforehand. Its measurements are mostly of small molecules, and its desorptions mostly of weakly bound ones, near 200 K. The 55 free-energy barriers to desorption from metals were 22% off, mostly too high, which passes, but is no better than guessing one value for all (rev-vdW-DF2 was 30% off, mostly too low, and misses). Without Au and Ag r²SCAN+rVV10's error is 32%, which would miss. The 31 on bare oxides and graphite were 18% off, which passes (rev-vdW-DF2 was 29% off, and misses). The 20 prefactors of desorption were 1.5 decades off, mostly too high, which only just passes, but is no better than guessing one value for all. The 16 free-energy barriers to a first reaction on metals were 26% off, mostly too low, which misses (rev-vdW-DF2 was 26% off, mostly too low, and misses). The 14 free-energy barriers to a layer's decomposition on metals were 51% off, mostly too high, which misses, and is no better than guessing one value for all (rev-vdW-DF2 was 50% off, and misses). The worst was four times too high, in a perfect layer that left its fragments no free site, and 3 more layers gave no value. The 10 chances that a precursor reacts at a collision were 4.2 decades off, too high in 8, which misses, and is no better than guessing one value for all (rev-vdW-DF2 was 4.0 decades off, too high in 8, and misses). About half of those references are our estimates from the dose that saturates a face, whereas the calculation is for its best site. The 12 chances that H₂ or CH₄ reacts at a collision with a metal were 1.6 decades off, too high in 12, which passes (rev-vdW-DF2 was 1.0 decades off, too high in 10, and passes). The 43 full layers' densities were 27% off, which misses. On metals the outcome was right for 42 of 43 molecules that react on heating, and 18 of 27 that leave whole, which misses. Another 5 of its slowest cases hadn't ended. No rate was checked for a precursor of Mo, Ru or Hf, on a native oxide, or for any precursor on a layer. These are calculated steps on ideal slabs, and no forecast of whether or where a film grows, even where the methods agree. A rule that we built on such steps called 22 of 50 published cases of selective deposition rightly (44%), where always saying “no selectivity” gets 25."], "members": [{"member": "amorphous Al₂O₃ with 7.2 OH per nm²", "note": "C₆H₁₃S* + H* → HexSH. In r²SCAN+rVV10 its products lie 0.69 eV above that top, which can matter more to its rate. In r²SCAN+rVV10 that rate is 10^4.0 s⁻¹.", "r²SCAN+rVV10": 0.94, "rev-vdW-DF2": 0.98, "optB88-vdW": 1.34, "HSE06-D3(BJ)": 0.93, "ωB97M-V": 1.07}, {"member": "amorphous HfO₂ with 6.7 OH per nm²", "note": "C₆H₁₃S* + H* → HexSH. In r²SCAN+rVV10 its products lie 0.92 eV above that top, which can matter more to its rate. In r²SCAN+rVV10 that rate is 10^7.5 s⁻¹. The layer is crowded, in that its weakest molecule gains 0.8 eV less than a lone one in r²SCAN+rVV10. Any one molecule's loss can relieve that, so a fast loss may only thin the layer.", "r²SCAN+rVV10": 0.57, "rev-vdW-DF2": 0.41, "optB88-vdW": 0.68, "HSE06-D3(BJ)": 0.65, "ωB97M-V": 0.69}, {"member": "bare Cu(111)", "note": "C₆H₁₃S* → C₆H₁₃* + S*. No value is given, since a reaction is crossed far faster than any lasts, so that the rate would rest on what happens next. Its cell is the wider one. In C₆H₁₃S* → C₆H₁₃* + S* nothing was followed to the gas. Its products lie where the path ended, which may be far above their lowest places. So the molecule may decompose nearly as fast as it crosses that top."}, {"member": "bare Mo(110)", "note": "C₆H₁₃S* → C₆H₁₃* + S*. No value is given, since a reaction is crossed far faster than any lasts, so that the rate would rest on what happens next. Its cell is the wider one. The layer is crowded, in that its weakest molecule gains 0.6 eV less than a lone one in r²SCAN+rVV10. Any one molecule's loss can relieve that, so a fast loss may only thin the layer. In C₆H₁₃S* → C₆H₁₃* + S* nothing was followed to the gas. Its products lie where the path ended, which may be far above their lowest places. So the molecule may decompose nearly as fast as it crosses that top."}, {"member": "bare Ru(0001)", "note": "C₆H₁₃S* → C₆H₁₃* + S*. No value is given, since a reaction is crossed far faster than any lasts, so that the rate would rest on what happens next. Its cell is the wider one. The layer is crowded, in that its weakest molecule gains 0.8 eV less than a lone one in r²SCAN+rVV10. Any one molecule's loss can relieve that, so a fast loss may only thin the layer. In C₆H₁₃S* → C₆H₁₃* + S* nothing was followed to the gas. Its products were reached by no joined path, and may still lie far above their lowest places. So the molecule may decompose nearly as fast as it crosses that top."}, {"member": "bare TiN(100)", "note": "2 C₆H₁₃S* → C₁₂H₂₆S* + S*. A stretch of its way has no located saddle, and a higher one may lie there. Bonds other than its own changed too, and the energies include that. No value is given, since a reaction is crossed far faster than any lasts, so that the rate would rest on what happens next. Its cell is the wider one. In 2 C₆H₁₃S* → C₁₂H₂₆S* + S* nothing was followed to the gas. Its products lie where the path ended, which may be far above their lowest places. So the molecule may decompose nearly as fast as it crosses that top."}]}]}